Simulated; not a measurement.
{"defect": "a vacancy of O", "passivant": "NH", "place": "0.4 Å into the amorphous SiO₂ from interface 1, strained Si₀.₇₅Ge₀.₂₅(001) under SiO₂", "stack": "SiO₂ on strained Si₀.₇₅Ge₀.₂₅(001)", "series": ["the passivants of one O vacancy (at O203, a vacancy of O) in a stack of SiO₂ on strained Si₀.₇₅Ge₀.₂₅(001), by the passivant", "NH at the O vacancy of amorphous SiO₂ in a stack of SiO₂ on strained Si₀.₇₅Ge₀.₂₅(001), by its depth at interface 1, strained Si₀.₇₅Ge₀.₂₅(001) under SiO₂"], "model": "The clean cell has 208 atoms and is 10.9 × 10.9 Å in the plane. It repeats 18 Å of Si₀.₇₅Ge₀.₂₅ and 12 Å of amorphous SiO₂, with no vacuum. In the plane the Si₀.₇₅Ge₀.₂₅ has r²SCAN's lattice constant of Si (a = 5.444 Å). The alloy is ordered, but its atoms that bond to the film's anions are all Si, and so are those that bear H. Its band edges are those of a 16-atom cell of another order, which in r²SCAN lay within 0.06 eV (about 10% of the gap) of the mean of six random 64-atom ones. The film is one small, fully bonded network of about 2.2 g/cm³, which stands in for the glass. The channel's atoms with one, two and three bonds to O number 2, 5 and 2 at interface 1, and 2, 5 and 0 at interface 2. The cell has the bonds of a model of SiO₂ on Si(001). That is one of 48 networks that were annealed by switching bonds under a model of springs, with six H atoms on chosen sorts of site. The learned potential PET-MAD relaxed the lowest, and r²SCAN chose among eight for a low energy, a clean gap, a small field in the channel and a usual density. The cell was aged until 47 anneals and pushes with PET-MAD proposed nothing that r²SCAN put 0.01 eV lower. r²SCAN then relaxed its atoms and its period. A real interface has many local structures, and this is only one. The disorder of so small a cell leaves a built-in field of about 0.5 V/nm in the film, in HSE06, which shifts its levels with depth. The alloy's order has two planes of pure Si and two of half Ge in turn, which a trend with depth will follow. The three planes beside interface 2 have no Ge.", "method": "Plane-wave PAW DFT in our DFT code, with waves that fade out about a cutoff of 510 eV and end at 561, the one k-point (¼, ¼, ¼) and 0.01 eV of Gaussian smearing. The meta-GGA r²SCAN and the screened hybrid HSE06 each relaxed all the atoms, at a fixed lattice. The learned potential PET-MAD, which knows no charge, relaxed 46 starts of the bare defect and 84 with the passivant, and proposed their forms. Rough neutral single points, and then the relaxed states' orbitals, suggested which charges could be stable with the Fermi level between about -1.6 and 2.5 eV on HSE06's scale below. No charge past ±4 was tried, nor past ±2 in a cell that differs from the clean one only by an O atom or an added H. r²SCAN relaxed the likeliest forms, and any that were built by rule, with the charge +2, +1 or 0 when bare and +2, +1 or 0 with the passivant. In each charge that the bare defect or the passivated one held, it also relaxed any new form among the lowest two that another learned potential found from those forms and 32 or more distortions. For the bare and the passivated defect that search had two rounds, whose starts and forms are counted together, repeats included. The second had more and other distortions, and handed up to twice as many forms to r²SCAN. HSE06 relaxed the lowest of them, and further starts. Each charge's lowest state was then solved again with a free spin and a search for lower electronic states. A charge counts only if it stays at the defect, and its periodic images are removed by this study's own solution of Komsa and Pasquarello's model for layered dielectrics. The single points are only of the charges that HSE06 holds. So small a cell can't show a shallow level. A layer's band edges are calculated apart, in the same functional on a k-mesh, and lined up by the potential at its inner atoms. They are the bulk material's, and lack a thin layer's confinement, though a monolayer's are those of the lone sheet. A crystal's have r²SCAN's shift from spin–orbit coupling, which nothing else has, and a glass's lie in the tails of its bands. No energy has vibrations or temperature.", "known_errors": "Against 10 measured activation energies of H₂'s reaction with dangling bonds and of the H's loss, with zero-point terms, HSE06 was 0.35 eV off on average (16% of their size). That missed our marks, but beat predicting no change between like cases. The others' mean misses were: HISS 0.36 eV (17%), r²SCAN 0.39 eV (18%). At the Si and Ge of a channel, its barriers counted from H₂ in the gas were on average 0.33 eV too low (21%), and its energies to free an H atom 0.48 eV too high (18%). Some of the measured barriers count from H₂ dissolved in the oxide, which could move that first error by 0.1 eV (6%) either way. Those are all in Si, SiGe, SiC or SiO₂, and no other material's, passivant's or step's energy was checked. r²SCAN's anharmonic X–H stretches were on average 2.6% from 12 measured ones, some of them on free surfaces. That failed our check, as it did no better between like cases than predicting no change. Against 10 measured levels of dangling bonds at Si and SiC under SiO₂, HSE06 was 0.58 eV off on average (28% of the gap). That failed our check, as it did no better between like cases than predicting no change. On Si its +1/0 levels were on average 0.31 eV too low (28%), and its 0/−1 levels 0.13 eV too high (12%). On SiC those of a C adatom over a second-layer C, which may not be the measured centre, were 2.01 eV too high (62%). Against 46 measured levels of main-group defects in bulk crystals, placed in the middle of such stacks' channels, HSE06 gave a value for 43, and was 0.13 eV off on average (7% of the gap). That missed our marks, but beat predicting no change between like cases. Against 24 measured levels of transition metals placed likewise, HSE06 was 0.18 eV off on average (13% of the gap). That passed our check. Against 9 measured levels in insulators, which are less surely assigned, HSE06 gave a value for 7, and was 0.54 eV off on average (8% of the insulator's calculated gap), mostly too low. That missed our marks, but beat predicting no change between like cases. Against 36 measured valence offsets at insulators, HSE06 was 0.73 eV off on average (36% of their size), mostly too low. That missed our marks, but beat predicting no change between like cases. HSE06's isotropic hyperfine couplings were a median of 22% from 9 measured ones. That missed our marks, but beat predicting no change between like cases. A 4×4 k-mesh moved r²SCAN's formation energies of seven defects by up to 0.03 eV (about 1%) in a stack on Si that is 12 Å wide, and a Si vacancy's by 0.18 eV (about 5%) in one of 11 Å. The search for forms had one round unless the method says two, and it can miss a lower one, above all in a glass. After one round, a harder search put some charge over 0.1 eV lower in r²SCAN in 18 of 70 random defects, by 0.55 eV on average (19% of those formation energies) and up to 1.3. After two, a third round did so in 8 of 50 others, by 0.47 eV on average (23% of those formation energies) and up to 1.0. A state with fewer than two unpaired electrons had our DFT code's light search for lower electronic states, and its standard one lowered none of 180 such states. In 139 defects, VASP's r²SCAN levels on the same structures differed by 0.02 eV on average (0.8% of the first layer's HSE06 gap). In 73 cases drawn at random, a wider search from another seed found a passivated form over 0.1 eV lower in r²SCAN for 21, by up to 3.44 eV (74% of its binding energy). In 69 cases, VASP's r²SCAN binding energy on the same structures differed by 0.03 eV on average (0.5%).", "notes": ["Bare: The defect may have further levels in its own layer's wider gap, since a charge whose orbital lies in the bands of Si₀.₇₅Ge₀.₂₅ can't be kept on it here.", "Bare: At a level outside the gap of Si₀.₇₅Ge₀.₂₅, one of the two charges would in time give its carrier to those bands. It stays at the defect here, since this thin cell's gap is wider or its own atoms hold it.", "With the passivant: Other charges were tried only in r²SCAN, which gave none that HSE06 took up. This cell can't show a shallow level.", "With the passivant: The defect may have further levels in its own layer's wider gap, since a charge whose orbital lies in the bands of Si₀.₇₅Ge₀.₂₅ can't be kept on it here.", "Bare: In a separate study of the same states, a cell of twice the area moved HSE06's level +2/+1 by -0.16 eV (18% of the gap) and +1/0 by +0.18 eV (20% of the gap). So the levels aren't converged to better than that."], "conventions": "Edges, levels and orbitals count from each functional's own valence edge of Si₀.₇₅Ge₀.₂₅, where that layer comes nearest to the bare defect. A built-in field makes that edge vary with depth, which moves any energy that changes the charge. A binding energy is what it takes to remove the passivant, and a reaction energy is negative where passivation gives energy off. An energy at an edge or at mid-gap has the Fermi level there in Si₀.₇₅Ge₀.₂₅, and each defect in its lowest held charge. Atoms keep their numbers in the clean stack, added ones follow those, and z runs across the layers. Each near atom is at its periodic image nearest the defect, so a bond may cross the cell's edge. An IAO charge is an atom's charge in our DFT code's intrinsic atomic orbitals.", "band_edges_eV": {"HSE06": {"Si₀.₇₅Ge₀.₂₅": {"valence": 0.0, "conduction": 0.91}, "amorphous SiO₂": {"valence": -3.77, "conduction": 3.7}}, "HISS": {"Si₀.₇₅Ge₀.₂₅": {"valence": 0.0, "conduction": 1.17}, "amorphous SiO₂": {"valence": -4.29, "conduction": 4.25}}, "TASK": {"Si₀.₇₅Ge₀.₂₅": {"valence": 0.0, "conduction": 0.84}, "amorphous SiO₂": {"valence": -3.59, "conduction": 4.9}}, "r²SCAN": {"Si₀.₇₅Ge₀.₂₅": {"valence": 0.0, "conduction": 0.57}, "amorphous SiO₂": {"valence": -3.17, "conduction": 3.19}}, "G₀W₀ from HSE06, in the bulk crystal, on HSE06's scale, with no like correction to the defect's levels": {"known_error": "G₀W₀'s edges aren't shown to be better than the hybrids'. It has no vertex terms or vibrations, its gap of Si is 1.41 eV, or 26% over the 1.12 measured at room temperature, and a start from r²SCAN made seven crystals' gaps 6 to 15% narrower.", "Si₀.₇₅Ge₀.₂₅": {"valence": -0.55, "conduction": 0.63}}}, "binding_energy_eV": {"against a free NH radical": {"with both in charge 0": {"HSE06": 5.77, "HISS": 5.96, "r²SCAN": 5.94}, "at the valence edge": {"HSE06": 5.77, "HISS": 5.96, "r²SCAN": 5.94}, "at mid-gap": {"HSE06": 5.77, "HISS": 5.96, "r²SCAN": 5.94}, "at the conduction edge": {"HSE06": 5.77, "HISS": 5.96, "r²SCAN": 5.94}}}, "reaction_energy_at_mid-gap_eV": {"exchanging atoms with N₂ molecules and H₂ molecules": {"HSE06": -2.31, "HISS": -2.65, "r²SCAN": -2.48}, "from NH₃, giving off H₂": {"HSE06": -1.19, "HISS": -1.43, "r²SCAN": -1.49}}, "effect on the gap of Si₀.₇₅Ge₀.₂₅": {"bare, it is neutral across the gap; with the passivant, it is neutral across the gap": ["HSE06", "HISS", "r²SCAN"]}, "lowest_held_charges_as_the_Fermi_level_rises_through_that_gap": {"bare": {"HSE06": ["0"], "HISS": ["0"], "TASK": ["0"], "r²SCAN": ["0"]}, "passivated": {"HSE06": ["0"], "HISS": ["0"], "r²SCAN": ["0"]}}, "charge_transition_levels_eV": {"bare": {"+2/0": {"HSE06": -1.4, "HISS": -1.27, "TASK": -1.77, "r²SCAN": -1.59}}, "passivated": "No deep level was found."}, "agreement_of_the_functionals": {"spread_of_the_binding_energy_at_mid-gap": "0.19 eV, or 3% of HSE06's binding energy", "all_give_the_reaction_with_the_elements_one_sign": true, "all_give_one_effect_on_the_gap": true}, "bare_at_mid-gap_in_HSE06": [{"charge": "0", "net_spin_moment_mu_B": 0, "atoms": [{"atom": "Si123", "bonds_angstrom": {"O188": 1.621, "O171": 1.633, "O152": 1.646, "Ge95": 2.409}, "bond_angles_degrees": [101.0, 104.9, 106.2, 112.5, 116.0, 116.4], "iao_charge": 1.49, "iao_charge_in_the_clean_stack": 1.83}, {"atom": "Si98", "bonds_angstrom": {"O208": 1.663, "Ge95": 2.295, "Si90": 2.349, "Si84": 2.387}, "bond_angles_degrees": [99.7, 105.7, 108.3, 113.8, 114.4, 114.5], "iao_charge": 0.56, "iao_charge_in_the_clean_stack": 1.08}, {"atom": "Si84", "bonds_angstrom": {"Si92": 2.33, "Si76": 2.333, "Si79": 2.372, "Si98": 2.387}, "bond_angles_degrees": [93.2, 97.6, 103.2, 109.4, 112.6, 139.4], "iao_charge": -0.09, "iao_charge_in_the_clean_stack": 0.02}, {"atom": "Ge95", "bonds_angstrom": {"Si98": 2.295, "Si123": 2.409, "Ge103": 2.45, "Si85": 2.474}, "bond_angles_degrees": [93.4, 97.7, 109.2, 117.3, 119.7, 120.5], "iao_charge": -0.21, "iao_charge_in_the_clean_stack": -0.18}], "distances_across_the_defect_angstrom": {"Si123–Si98": 4.02}, "new_bonds_angstrom": {"Si84–Si98": 2.39, "Ge95–Si123": 2.41}, "broken_bonds_angstrom": {"Si84–Ge95": 3.8}, "largest_move_of_a_host_atom_angstrom": {"within 5 Å": 1.44, "beyond": 0.37}, "included_correction_for_periodic_images_eV": 0.0}], "passivated_in_HSE06": [{"charge": "0", "net_spin_moment_mu_B": 0, "atoms": [{"atom": "N209", "bonds_angstrom": {"H210": 1.017, "Si123": 1.7, "Si98": 1.708}, "bond_angles_degrees": [109.6, 109.7, 140.0], "iao_charge": -1.05}, {"atom": "H210", "bonds_angstrom": {"N209": 1.017}, "iao_charge": 0.33}], "new_bonds_angstrom": {"Si98–N209": 1.71, "Si123–N209": 1.7, "N209–H210": 1.02}, "largest_move_of_a_host_atom_angstrom": {"within 5 Å": 0.19, "beyond": 0.13}, "included_correction_for_periodic_images_eV": 0.0, "near_atoms_angstrom": {"H210": [-0.37, -0.1, 0.33], "N209": [0.37, 0.1, -0.33], "Si123": [1.85, -0.5, 0.26], "Si98": [-0.3, 0.71, -1.78], "O188": [1.5, -0.9, 1.78], "O208": [-1.5, 1.73, -1.29], "O157": [-1.11, -0.88, 2.31], "O108": [-2.19, -1.26, -1.45], "O171": [2.35, -1.84, -0.49], "Si127": [0.31, -1.57, 2.63], "O152": [3.07, 0.58, 0.27], "Si90": [-1.47, -0.9, -2.95], "Ge95": [1.3, 1.81, -3.0], "O200": [0.27, 3.65, 0.9], "O172": [0.17, -3.13, 2.23], "Si124": [-2.6, -0.56, 2.91], "O166": [-2.83, 1.06, 2.78], "Si125": [3.53, 2.13, 0.51], "O177": [-3.71, -1.3, 2.03]}}], "hydrogen's_vibrations_in_r²SCAN": {"charge": "0", "stretches_with_only_that_bond's_atoms_moving_per_cm": [{"bond": "N209–H210", "length_angstrom": 1.019, "with_H": {"harmonic": 3455, "anharmonic_fundamental": 3300}, "with_D": {"harmonic": 2524, "anharmonic_fundamental": 2441}}]}, "higher_forms_with_the_passivant": {"charge 0": {"r²SCAN": [{"eV_higher": 0.34, "net_spin_moment_mu_B": 0, "new_bonds_angstrom": {"Si90–Ge95": 2.47, "Si98–Ge103": 2.48, "Si98–N209": 1.71, "Si123–N209": 1.7, "N209–H210": 1.02}, "broken_bonds_angstrom": {"Si90–Si98": 3.69, "Ge95–Ge103": 3.85}}, {"eV_higher": 1.35, "net_spin_moment_mu_B": 0, "new_bonds_angstrom": {"Ge95–N209": 1.93, "Si98–N209": 1.7, "Si98–H210": 1.46, "Si123–N209": 1.71}, "broken_bonds_angstrom": {"Ge95–Si98": 2.93}}, {"eV_higher": 2.07, "net_spin_moment_mu_B": 0, "new_bonds_angstrom": {"Si98–N209": 1.61, "Si123–N209": 1.63, "O208–H210": 0.98}}]}}, "charges_tried_and_not_held_with_the_passivant": {"r²SCAN": {"+2": "a hole lay in the stack's own filled states, wholly or in part", "+1": "a hole lay in the stack's own filled states, wholly or in part"}}, "run_times": ["r²SCAN relaxation in our DFT code, 17 runs (207 to 208 atoms): 37 to 279 s each on 16 vCPUs (AMD EPYC, Intel Xeon, Intel Xeon 6975P-C, Intel Xeon Platinum 8488C).", "search of the defect's forms with the learned potential PET-MAD, 4 runs (207 to 209 atoms): 144 to 351 s each on 16 vCPUs (Intel Xeon).", "r²SCAN single point with a search for lower states in our DFT code, 5 runs (207 to 208 atoms): 97 to 253 s each on 16 vCPUs (AMD EPYC, Intel Xeon).", "r²SCAN rough single points on the proposed forms in our DFT code, 8 runs (207 to 209 atoms): 29 to 177 s each on 16 vCPUs (AMD EPYC, AMD EPYC 9755, Intel Xeon Platinum 8259CL).", "relaxations with a learned potential, and not DFT, 8 runs (207 to 209 atoms): 6 to 12 s each on one shared H100.", "HSE06 relaxation in our DFT code, 7 runs (207 to 208 atoms): 221 to 856 s each on 16 vCPUs (AMD EPYC, Intel Xeon, Intel Xeon Platinum 8488C).", "HSE06 single point with a search for lower states in our DFT code, 2 runs (208 to 209 atoms): 30 to 34 s each on one H100.", "HSE06 single point with a search for lower states in our DFT code, 3 runs (207 atoms): 460 to 658 s each on 32 vCPUs (AMD EPYC).", "HISS single point with a search for lower states in our DFT code, 3 runs (207 atoms): 461 to 783 s each on 32 vCPUs (AMD EPYC, Intel Xeon).", "HISS single point with a search for lower states in our DFT code (208 atoms): 58 s on one H200.", "TASK single point with a search for lower states in our DFT code, 4 runs (207 to 208 atoms): 91 to 276 s each on 16 vCPUs (AMD EPYC, Intel Xeon, Intel Xeon 6975P-C).", "r²SCAN relaxation in our DFT code, 11 runs (209 atoms): 11 to 22 s each on one H100.", "r²SCAN single point with a search for lower states in our DFT code (209 atoms): 15 s on one H100.", "HSE06 relaxation in our DFT code (209 atoms): 14 s on one H100.", "HISS single point with a search for lower states in our DFT code (209 atoms): 53 s on one H100.", "r²SCAN displacements of hydrogen in our DFT code (209 atoms): 314 s on 16 vCPUs (AMD EPYC 9755)."]}